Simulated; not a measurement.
{"material": "amorphous SiO₂/largely crystalline HfO₂ with an oxide layer of 75% U and 25% Yb", "family": "dipole layers between amorphous silica and largely crystalline hafnia", "design": {"dopant": "U", "codopant": "Yb", "share": 25}, "added_cations_1e14_per_cm2": {"U": 5.44, "Yb": 1.81}, "method": "Learned potentials made this structure. NEP89 quenched the two films, and PET-MAD relaxed them, and then, with every mass set to 25 u, melted the middle of the stack at 5000 K, held it at 3200 K for 4.5 ps, cooled it to 1400 K in 9 ps and then to 100 K, and relaxed it. r²SCAN in VASP at 420 eV (PAW, Γ point, dipole correction) then relaxed it for up to 12 steps, towards 0.12 eV/Å. Atoms tagged 0 stayed where the potentials put them, and those tagged 2 moved as one body. A threshold shift is the vacuum step of a blank, which is the same stack with a layer of HfO₂, less this stack's. The learned potential is poor for open 4f shells, so it melted Lu in place of Yb, and only the DFT relaxation tells the two apart. There Yb is trivalent, with its 4f electrons held in the core, so their levels are left out of the gap. Our DFT code has no PAW file of Eu, Gd or Yb with 4f in the core, so VASP calculated these cells. The undoped ones are our DFT code's.", "check_against_measurements": "This method missed its check: for six elements, differences between mean shifts were 0.32 V off, where 0.25 was allowed and predicting no change gives 0.44. That supports a large change's direction, and not its size. The other quantities are unchecked. No measured shift was compared for U. No measured shift was compared for Yb.", "limits": "There is no silicon channel, gate metal or fixed charge, and the layer was put at the interface by hand. The potentials have no explicit long-range electrostatics. PET-MAD's energies favour large dipoles more than r²SCAN's do, so it probably exaggerates differences between layers. The slab's free faces can set its gap. The melt's height is fixed by an assumed volume for each oxide, which the added thickness mostly repeats.", "note": "This is one small glass. Its step scatters from glass to glass by 0.6 to 1.2 V, depending on the layer, so only the mean of many is a prediction. A state's shares are of its weight inside VASP's PAW spheres, and another division would give other shares.", "zero_of_the_shifts": "The blank only adds HfO₂ to HfO₂, which should shift nothing, yet its vacuum step lies 0.26 ± 0.05 V from that of the stack with no layer, for an unknown cause. So the zero of these shifts is unsure by about that much, and those from the blank were mostly more negative than the measured ones. This layer's mean shift is negative from the blank and positive from the stack with no layer, so the calculation doesn't show which way it moves a threshold.", "threshold_shift_of_all_cells_V": {"mean": -0.079, "standard_error": 0.065, "cells": 127, "mean_from_the_stack_with_no_layer": 0.186}, "r2SCAN": {"vacuum_step_hafnia_less_silica_eV": -1.037, "slab_gap_eV": 1.214, "highest_filled_state_shares": {"Si": 0.0, "O": 0.94, "Hf": 0.06, "U": 0.0, "Yb": 0.0}, "lowest_empty_state_shares": {"Si": 0.0, "O": 0.05, "Hf": 0.01, "U": 0.95, "Yb": 0.0}, "threshold_shift_V": -0.356, "largest_force_left_eV_per_angstrom": 0.322, "dopants": {"U": {"effective_coordination_number": 5.47, "oxygen_bond_angstrom": 2.08, "share_of_its_oxygens_on_Si": 0.25, "share_of_its_oxygens_on_Hf": 0.66}, "Yb": {"effective_coordination_number": 5.45, "oxygen_bond_angstrom": 2.21, "share_of_its_oxygens_on_Si": 0.09, "share_of_its_oxygens_on_Hf": 0.73}}, "Si_O_Si_bridges": 42, "oxygens_on_one_Si": 12, "O_O_bonds": 0}, "structure_from_the_learned_potentials": {"cell_angstrom": [10.5, 10.5, 30.0], "elements": "Si O O O O O O O O O Si Si O Si O O O O O Si O O Si Si Si O O Si O O O O O Si Si Si Si O O O Si O Si O O Si O Si O O O O O O O Si Si O O Si O Si Si O O Si O O O O O Si Hf Hf O Hf Hf O O O Hf O Hf O O O O O O O O O O O Hf Hf O O O O O O O O O O O Hf O O O Hf O Hf Hf O Hf O O Hf O Hf Hf O O Hf O O Hf O O Hf Hf O Hf O O O Hf O Hf O O Hf O U O U U O O O O U O Yb O O O Yb O O O O O O U U O O O O O", "tags": "01001000000011111010000110011010001111010101011010101011001001100001111011121212221222222221112211222112122112121211121212221112211121211112122111111111111111111111111111111", "positions_angstrom": [[1.001, 0.464, 6.158], [1.082, 9.636, 9.945], [0.733, 9.462, 5.532], [10.414, 1.648, 5.817], [3.746, 5.88, 11.086], [9.079, 9.995, 8.496], [3.467, 5.588, 7.371], [7.79, 6.24, 5.17], [2.524, 7.428, 5.545], [0.857, 7.606, 7.483], [3.625, 1.691, 6.622], [9.263, 5.832, 5.753], [6.803, 8.998, 16.759], [4.405, 7.21, 10.536], [2.441, 2.452, 13.398], [8.377, 1.977, 15.404], [7.829, 6.919, 10.889], [1.061, 4.887, 7.72], [8.652, 9.75, 15.173], [0.24, 6.236, 8.113], [2.949, 3.075, 7.109], [9.174, 3.035, 7.85], [0.988, 7.881, 5.881], [8.979, 5.874, 10.515], [0.304, 4.478, 12.391], [4.939, 6.402, 5.222], [7.831, 2.153, 5.792], [7.98, 0.622, 14.537], [10.301, 6.398, 9.666], [4.55, 7.909, 7.303], [4.875, 2.069, 10.023], [6.599, 3.22, 7.85], [0.977, 0.293, 7.764], [2.572, 4.368, 7.983], [7.537, 2.206, 11.986], [0.078, 0.06, 9.041], [3.312, 5.443, 12.596], [7.339, 9.314, 10.389], [10.41, 6.859, 5.161], [5.338, 7.99, 11.653], [3.802, 6.824, 6.338], [7.787, 2.433, 10.341], [9.294, 2.764, 6.226], [8.216, 4.786, 9.567], [5.089, 1.95, 5.954], [7.007, 8.18, 11.491], [2.298, 3.644, 9.444], [7.906, 3.385, 8.827], [0.319, 3.482, 11.134], [3.947, 0.714, 7.856], [2.528, 9.038, 11.988], [9.305, 6.053, 7.377], [8.257, 1.011, 12.927], [6.349, 5.993, 7.332], [1.717, 5.181, 12.579], [1.245, 2.59, 10.198], [7.565, 9.588, 8.826], [6.233, 4.165, 5.396], [3.184, 7.959, 9.761], [6.339, 5.727, 5.726], [6.504, 0.295, 8.6], [4.93, 0.707, 9.156], [2.625, 9.336, 10.416], [2.498, 0.951, 5.711], [7.126, 8.416, 7.807], [6.422, 2.822, 6.263], [9.533, 4.225, 5.501], [9.604, 5.497, 11.967], [5.576, 6.889, 9.496], [0.093, 1.567, 9.643], [4.005, 10.265, 10.191], [5.906, 7.376, 8.038], [2.167, 1.003, 20.784], [8.898, 10.366, 20.262], [4.194, 4.071, 12.715], [8.879, 7.043, 24.411], [6.862, 5.62, 18.115], [1.876, 8.297, 22.826], [7.159, 9.805, 21.153], [1.879, 0.323, 23.021], [3.628, 9.71, 23.31], [5.378, 8.298, 22.828], [2.269, 1.136, 14.792], [0.131, 5.893, 24.834], [3.628, 3.086, 24.781], [8.878, 5.571, 23.024], [0.128, 8.333, 24.783], [5.377, 3.047, 22.825], [7.124, 3.085, 24.78], [7.128, 8.336, 24.786], [3.63, 0.646, 24.835], [1.781, 9.631, 14.817], [5.943, 3.855, 18.767], [5.864, 6.433, 19.701], [3.629, 4.458, 23.31], [0.128, 9.708, 23.312], [9.723, 1.749, 20.141], [1.449, 2.046, 16.364], [0.129, 3.085, 24.779], [7.127, 0.646, 24.839], [1.879, 3.048, 22.825], [1.854, 2.763, 19.909], [2.142, 8.489, 18.926], [3.629, 5.896, 24.837], [3.688, 4.353, 21.135], [8.878, 8.298, 22.828], [5.38, 0.322, 23.02], [3.314, 8.722, 13.734], [9.689, 4.9, 16.11], [5.377, 5.572, 23.021], [0.628, 6.484, 19.978], [7.128, 9.708, 23.314], [5.641, 1.463, 17.411], [1.88, 7.043, 24.408], [8.965, 3.586, 20.621], [8.219, 7.041, 17.371], [8.882, 9.034, 17.337], [8.877, 0.321, 23.025], [3.488, 6.716, 13.582], [5.379, 1.793, 24.408], [9.482, 8.781, 19.255], [8.878, 1.794, 24.41], [5.378, 7.043, 24.41], [7.127, 5.897, 24.834], [3.801, 0.332, 13.551], [0.73, 2.276, 18.184], [4.119, 1.645, 20.622], [0.129, 0.646, 24.835], [1.88, 1.795, 24.408], [0.389, 9.914, 21.173], [0.799, 4.274, 18.384], [1.934, 4.807, 20.098], [7.127, 4.459, 23.31], [8.068, 0.215, 18.357], [0.129, 4.459, 23.309], [5.965, 1.796, 12.301], [7.125, 4.143, 21.258], [6.606, 1.656, 20.048], [5.368, 0.012, 20.46], [1.881, 5.573, 23.018], [1.438, 8.084, 20.711], [3.624, 8.337, 24.78], [8.878, 3.047, 22.826], [5.375, 3.317, 20.601], [10.486, 10.468, 17.191], [1.632, 9.447, 17.137], [3.444, 9.843, 21.176], [5.186, 9.967, 16.434], [4.184, 7.22, 18.899], [1.808, 0.546, 18.88], [7.13, 4.109, 16.579], [3.114, 5.573, 18.583], [3.312, 8.49, 16.804], [7.322, 2.238, 17.674], [3.527, 0.51, 16.31], [10.117, 6.034, 18.012], [0.13, 4.362, 21.233], [5.079, 8.618, 14.794], [7.708, 3.544, 12.923], [7.164, 7.95, 14.757], [5.297, 6.745, 17.295], [8.562, 4.957, 19.146], [5.019, 9.436, 18.818], [0.201, 7.94, 16.941], [10.343, 3.744, 13.737], [7.705, 5.959, 14.457], [8.548, 4.201, 14.746], [3.992, 2.029, 12.057], [6.393, 0.444, 14.984], [2.263, 1.626, 10.993], [3.17, 7.039, 20.702], [7.514, 8.618, 12.907], [9.141, 2.677, 17.874]]}, "structure_after_r2SCAN": {"cell_angstrom": [10.5, 10.5, 30.0], "elements": "Si O O O O O O O O O Si Si O Si O O O O O Si O O Si Si Si O O Si O O O O O Si Si Si Si O O O Si O Si O O Si O Si O O O O O O O Si Si O O Si O Si Si O O Si O O O O O Si Hf Hf O Hf Hf O O O Hf O Hf O O O O O O O O O O O Hf Hf O O O O O O O O O O O Hf O O O Hf O Hf Hf O Hf O O Hf O Hf Hf O O Hf O O Hf O O Hf Hf O Hf O O O Hf O Hf O O Hf O U O U U O O O O U O Yb O O O Yb O O O O O O U U O O O O O", "tags": "01001000000011111010000110011010001111010101011010101011001001100001111011121212221222222221112211222112122112121211121212221112211121211112122111111111111111111111111111111", "positions_angstrom": [[1.001, 0.464, 6.158], [1.13, 9.613, 9.933], [0.733, 9.462, 5.532], [10.414, 1.648, 5.817], [3.97, 5.844, 11.228], [9.079, 9.995, 8.496], [3.467, 5.588, 7.371], [7.79, 6.24, 5.17], [2.524, 7.428, 5.545], [0.857, 7.606, 7.483], [3.625, 1.691, 6.622], [9.263, 5.832, 5.753], [6.778, 9.423, 16.476], [4.508, 7.214, 10.628], [2.336, 2.667, 12.964], [8.709, 2.231, 15.235], [7.908, 6.903, 10.956], [1.061, 4.887, 7.72], [8.768, 10.041, 15.032], [0.24, 6.236, 8.113], [2.949, 3.075, 7.109], [9.174, 3.035, 7.85], [0.988, 7.881, 5.881], [9.032, 5.852, 10.548], [0.488, 4.476, 12.367], [4.939, 6.402, 5.222], [7.831, 2.153, 5.792], [8.168, 0.905, 14.403], [10.331, 6.384, 9.676], [4.55, 7.909, 7.303], [4.888, 2.097, 9.964], [6.599, 3.22, 7.85], [0.977, 0.293, 7.764], [2.572, 4.368, 7.983], [7.564, 2.262, 11.852], [0.091, 0.03, 9.045], [3.428, 5.539, 12.732], [7.402, 9.302, 10.398], [10.41, 6.859, 5.161], [5.465, 7.999, 11.697], [3.802, 6.824, 6.338], [7.789, 2.389, 10.23], [9.294, 2.764, 6.226], [8.25, 4.761, 9.62], [5.089, 1.95, 5.954], [7.123, 8.196, 11.549], [2.339, 3.645, 9.447], [7.906, 3.385, 8.827], [0.463, 3.46, 11.135], [3.947, 0.714, 7.856], [2.586, 9.229, 12.068], [9.305, 6.053, 7.377], [8.351, 1.131, 12.775], [6.349, 5.993, 7.332], [1.831, 5.296, 12.592], [1.306, 2.528, 10.16], [7.565, 9.588, 8.826], [6.233, 4.165, 5.396], [3.194, 7.906, 9.961], [6.339, 5.727, 5.726], [6.504, 0.295, 8.6], [4.949, 0.692, 9.127], [2.672, 9.369, 10.465], [2.498, 0.951, 5.711], [7.126, 8.416, 7.807], [6.422, 2.822, 6.263], [9.533, 4.225, 5.501], [9.725, 5.459, 11.992], [5.6, 6.909, 9.504], [0.098, 1.539, 9.669], [4.108, 10.2, 10.152], [5.906, 7.376, 8.038], [2.324, 1.333, 20.429], [9.145, 10.566, 19.946], [4.286, 4.152, 12.973], [9.1, 7.267, 23.941], [7.083, 5.858, 17.61], [2.097, 8.521, 22.356], [7.32, 10.106, 20.704], [2.1, 0.547, 22.551], [3.849, 9.933, 22.84], [5.599, 8.521, 22.358], [2.113, 1.503, 14.509], [0.352, 6.117, 24.364], [3.849, 3.31, 24.311], [9.1, 5.795, 22.555], [0.35, 8.557, 24.313], [5.598, 3.271, 22.355], [7.345, 3.309, 24.311], [7.349, 8.56, 24.316], [3.851, 0.87, 24.365], [1.591, 10.066, 14.596], [6.169, 4.101, 18.392], [5.995, 6.727, 19.069], [3.85, 4.682, 22.84], [0.35, 9.932, 22.843], [10.097, 1.93, 19.82], [1.351, 2.346, 16.094], [0.35, 3.309, 24.309], [7.348, 0.87, 24.37], [2.1, 3.272, 22.355], [2.098, 3.034, 19.403], [2.346, 8.73, 18.39], [3.85, 6.12, 24.367], [3.874, 4.613, 20.669], [9.099, 8.522, 22.358], [5.601, 0.546, 22.551], [3.269, 8.875, 13.833], [9.714, 5.282, 15.804], [5.598, 5.796, 22.552], [0.946, 6.824, 19.595], [7.349, 9.932, 22.845], [5.501, 1.627, 17.281], [2.101, 7.267, 23.938], [9.179, 3.924, 20.059], [8.289, 7.393, 16.786], [8.897, 9.389, 16.998], [9.098, 0.545, 22.556], [3.503, 6.897, 13.649], [5.6, 2.017, 23.938], [9.472, 8.988, 18.881], [9.099, 2.018, 23.94], [5.599, 7.267, 23.941], [7.348, 6.12, 24.365], [3.815, 0.683, 13.523], [0.717, 2.527, 17.951], [4.274, 1.864, 20.306], [0.35, 0.87, 24.365], [2.101, 2.019, 23.938], [0.625, 10.086, 20.716], [0.754, 4.548, 18.104], [2.114, 5.069, 19.651], [7.348, 4.683, 22.84], [8.154, 0.552, 18.075], [0.35, 4.683, 22.839], [6.002, 1.831, 12.198], [7.348, 4.343, 20.786], [6.677, 1.904, 19.606], [5.499, 0.217, 20.036], [2.102, 5.797, 22.548], [1.862, 8.388, 20.297], [3.846, 8.56, 24.31], [9.099, 3.271, 22.356], [5.545, 3.546, 20.237], [10.476, 10.885, 17.089], [1.663, 9.869, 16.84], [3.554, 10.053, 20.706], [5.171, 10.424, 16.048], [4.343, 7.451, 18.215], [1.965, 0.795, 18.523], [7.245, 4.235, 16.234], [3.206, 5.82, 18.032], [3.334, 8.815, 16.109], [7.289, 2.434, 17.423], [3.41, 0.892, 16.039], [10.272, 6.44, 17.667], [0.346, 4.62, 20.773], [5.189, 9.073, 14.444], [7.763, 3.636, 12.7], [7.031, 7.924, 14.804], [5.554, 6.896, 16.6], [8.711, 5.541, 18.806], [5.064, 9.608, 18.412], [0.276, 8.371, 16.602], [10.518, 3.72, 13.712], [7.536, 5.975, 14.181], [8.652, 4.394, 14.457], [4.05, 2.199, 11.952], [6.579, 1.012, 14.911], [2.396, 1.516, 10.806], [3.552, 7.323, 20.109], [7.64, 8.611, 12.973], [9.035, 3.104, 18.006]]}, "run_times": ["melt and quench of 2 cells with the learned potential PET-MAD, 64 runs (173 atoms): 2,969 to 5,810 s each on 4 vCPUs (AMD EPYC, Intel Xeon).", "r²SCAN relaxation in VASP, 127 runs (173 atoms): 1,730 to 6,597 s each on 16 vCPUs (AMD EPYC, Intel Xeon).", "HSE06 single point in VASP, 4 runs (173 atoms): 1,782 to 3,195 s each on 16 vCPUs (AMD EPYC, Intel Xeon).", "r²SCAN relaxation in VASP, with no result as it passed its time limit: 24,004 s on 16 vCPUs (Intel Xeon)."]}